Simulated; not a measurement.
{"series": "Capture at the (+4/+3) level of Te on an anion's site, in several hosts", "what_changes": "the host", "about": "These values are gathered from the members' own records, and the series may have further members that aren't given here. A pair of members is compared in the methods that have both. The methods disagree on it if two put it in opposite orders, each by more than any stated margin, and it's otherwise too close to tell if one is within that margin. Signs are counted likewise. A percentage is null where the mean size is within the margin. Agreement between methods doesn't show that they're right.", "quantities": [{"quantity": "the level above the valence band, in eV", "methods_and_checks": ["DFT, in supercells of 120 to 224 sites, with the screened hybrid HSE06, r²SCAN with 1/ε∞ of exact exchange (DD-r²SCAN), the middle-range hybrid HISS and plain r²SCAN. Each has its own band edges and its own curves, along the line between the two charges' minima. A small v is a vacancy. HSE06's levels passed their lab check, missing 55 measured ones, mostly in Si, Ge and GaN, by 0.13 eV on average (10% of the gap), while HISS's and r²SCAN's failed it. HSE06's differences within a host missed by 0.14 eV, nearly their own mean size, its only three in oxides were about 0.4 eV too shallow, and no gate oxide or silicon nitride was checked."], "members": [{"member": "Te_O in wurtzite ZnO", "note": "+3 is never the stable charge. Its own record has further notes. It's outside the gap in r²SCAN. The search for starts, in HSE06 or r²SCAN, met a state well under its own lowest Te_O(+4), at this charge or another, in which the host had rearranged further or another defect had formed. That state wasn't taken as a start.", "DD-r²SCAN": 0.8, "HISS": 0.95, "r²SCAN": -0.6}, {"member": "Te_O in bixbyite In₂O₃", "note": "+3 is never the stable charge. Its own record has further notes. In Te_O(+4), Te has left its site. In Te_O(+3), Te has left its site.", "HSE06": 2.0, "DD-r²SCAN": 2.45, "HISS": 2.6, "r²SCAN": 1.16}, {"member": "Te_O in β-Ga₂O₃", "note": "It lies on site 1 of O's 3 kinds (3 Ga at a mean 1.91 Å in the crystal). +3 is never the stable charge. Its own record has further notes.", "HSE06": 1.94, "DD-r²SCAN": 2.58, "HISS": 2.63, "r²SCAN": 0.97}, {"member": "Te_O in monoclinic ZrO₂", "note": "It lies on site 1 of O's 2 kinds (4 Zr at a mean 2.21 Å in the crystal). +3 is never the stable charge. Its own record has further notes. In Te_O(+4), Te has left its site. In Te_O(+3), Te has left its site.", "HSE06": 3.07, "DD-r²SCAN": 3.38, "HISS": 3.67, "r²SCAN": 2.23}, {"member": "Te_O in monoclinic HfO₂", "note": "It lies on site 1 of O's 2 kinds (4 Hf at a mean 2.20 Å in the crystal). +3 is never the stable charge. Its own record has further notes. In Te_O(+4), Te has left its site. In Te_O(+3), Te has left its site.", "HSE06": 2.92, "DD-r²SCAN": 3.31, "HISS": 3.52, "r²SCAN": 2.08}, {"member": "Te_O in α-Al₂O₃", "note": "+3 is never the stable charge. Its own record has further notes. In Te_O(+4), Te has left its site.", "HSE06": 3.39, "DD-r²SCAN": 4.42, "HISS": 4.08, "r²SCAN": 2.57}]}, {"quantity": "the mean of the two charges' relaxation energies, in eV", "methods_and_checks": ["DFT, in supercells of 120 to 224 sites, with the screened hybrid HSE06, r²SCAN with 1/ε∞ of exact exchange (DD-r²SCAN), the middle-range hybrid HISS and plain r²SCAN. Each has its own band edges and its own curves, along the line between the two charges' minima. A small v is a vacancy. These missed their lab check: 20 in HSE06, mostly in GaN, were too large by 0.17 eV on average (53% of their mean), as an offset and not a factor, though changes within a host were good to 28%."], "members": [{"member": "Te_O in wurtzite ZnO", "note": "+3 is never the stable charge. Its own record has further notes. r²SCAN's rests on an extended curve.", "HSE06": 1.53, "DD-r²SCAN": 1.65, "HISS": 1.81}, {"member": "Te_O in bixbyite In₂O₃", "note": "+3 is never the stable charge. Its own record has further notes. In Te_O(+4), Te has left its site. In Te_O(+3), Te has left its site. HSE06's, DD-r²SCAN's, HISS's and r²SCAN's rest on an extended curve.", "HSE06": 1.16, "DD-r²SCAN": 1.25, "HISS": 1.35, "r²SCAN": 0.98}, {"member": "Te_O in β-Ga₂O₃", "note": "It lies on site 1 of O's 3 kinds (3 Ga at a mean 1.91 Å in the crystal). +3 is never the stable charge. Its own record has further notes. HSE06's, DD-r²SCAN's, HISS's and r²SCAN's rest on an extended curve.", "HSE06": 1.92, "DD-r²SCAN": 2.16, "r²SCAN": 1.7}, {"member": "Te_O in monoclinic ZrO₂", "note": "It lies on site 1 of O's 2 kinds (4 Zr at a mean 2.21 Å in the crystal). +3 is never the stable charge. Its own record has further notes. In Te_O(+4), Te has left its site. In Te_O(+3), Te has left its site.", "HSE06": 1.42, "DD-r²SCAN": 1.47, "HISS": 1.55, "r²SCAN": 1.32}, {"member": "Te_O in monoclinic HfO₂", "note": "It lies on site 1 of O's 2 kinds (4 Hf at a mean 2.20 Å in the crystal). +3 is never the stable charge. Its own record has further notes. In Te_O(+4), Te has left its site. In Te_O(+3), Te has left its site.", "HSE06": 1.51, "DD-r²SCAN": 1.57, "HISS": 1.64, "r²SCAN": 1.42}, {"member": "Te_O in α-Al₂O₃", "note": "+3 is never the stable charge. Its own record has further notes. In Te_O(+4), Te has left its site.", "HSE06": 1.57, "DD-r²SCAN": 1.68, "HISS": 1.7, "r²SCAN": 1.51}]}, {"quantity": "the classical barrier to capturing an electron, in eV, where the level is in the gap and the curves give one under 2.5", "methods_and_checks": ["DFT, in supercells of 120 to 224 sites, with the screened hybrid HSE06, r²SCAN with 1/ε∞ of exact exchange (DD-r²SCAN), the middle-range hybrid HISS and plain r²SCAN. Each has its own band edges and its own curves, along the line between the two charges' minima. A small v is a vacancy. These missed their lab check: half of 16 in HSE06 were 0.12 to 2.3 eV where the measured activation energy is under 0.09, so a high one doesn't show that the real capture is slow."], "members": [{"member": "Te_O in wurtzite ZnO", "note": "+3 is never the stable charge. Its own record has further notes. HSE06's and DD-r²SCAN's rest on an extended curve."}, {"member": "Te_O in bixbyite In₂O₃", "note": "+3 is never the stable charge. Its own record has further notes. In Te_O(+4), Te has left its site. In Te_O(+3), Te has left its site. HSE06's, DD-r²SCAN's, HISS's and r²SCAN's rest on an extended curve.", "HSE06": 0.06, "DD-r²SCAN": 0.0, "HISS": 0.03, "r²SCAN": 0.05}, {"member": "Te_O in β-Ga₂O₃", "note": "It lies on site 1 of O's 3 kinds (3 Ga at a mean 1.91 Å in the crystal). +3 is never the stable charge. Its own record has further notes. HSE06's, DD-r²SCAN's, HISS's and r²SCAN's rest on an extended curve.", "HSE06": 0.03, "HISS": 0.06, "r²SCAN": 0.02}, {"member": "Te_O in monoclinic ZrO₂", "note": "It lies on site 1 of O's 2 kinds (4 Zr at a mean 2.21 Å in the crystal). +3 is never the stable charge. Its own record has further notes. In Te_O(+4), Te has left its site. In Te_O(+3), Te has left its site. HSE06's, DD-r²SCAN's and r²SCAN's rest on an extended curve."}, {"member": "Te_O in monoclinic HfO₂", "note": "It lies on site 1 of O's 2 kinds (4 Hf at a mean 2.20 Å in the crystal). +3 is never the stable charge. Its own record has further notes. In Te_O(+4), Te has left its site. In Te_O(+3), Te has left its site. HSE06's, DD-r²SCAN's, HISS's and r²SCAN's rest on an extended curve."}, {"member": "Te_O in α-Al₂O₃", "note": "+3 is never the stable charge. Its own record has further notes. In Te_O(+4), Te has left its site. HSE06's, HISS's and r²SCAN's rest on an extended curve."}]}, {"quantity": "the classical barrier to capturing a hole, in eV, where the level is in the gap and the curves give one under 2.5", "methods_and_checks": ["DFT, in supercells of 120 to 224 sites, with the screened hybrid HSE06, r²SCAN with 1/ε∞ of exact exchange (DD-r²SCAN), the middle-range hybrid HISS and plain r²SCAN. Each has its own band edges and its own curves, along the line between the two charges' minima. A small v is a vacancy. These missed their lab check: half of 16 in HSE06 were 0.12 to 2.3 eV where the measured activation energy is under 0.09, so a high one doesn't show that the real capture is slow."], "members": [{"member": "Te_O in wurtzite ZnO", "note": "+3 is never the stable charge. Its own record has further notes."}, {"member": "Te_O in bixbyite In₂O₃", "note": "+3 is never the stable charge. Its own record has further notes. In Te_O(+4), Te has left its site. In Te_O(+3), Te has left its site.", "r²SCAN": 0.0}, {"member": "Te_O in β-Ga₂O₃", "note": "It lies on site 1 of O's 3 kinds (3 Ga at a mean 1.91 Å in the crystal). +3 is never the stable charge. Its own record has further notes.", "HSE06": 0.0}, {"member": "Te_O in monoclinic ZrO₂", "note": "It lies on site 1 of O's 2 kinds (4 Zr at a mean 2.21 Å in the crystal). +3 is never the stable charge. Its own record has further notes. In Te_O(+4), Te has left its site. In Te_O(+3), Te has left its site."}, {"member": "Te_O in monoclinic HfO₂", "note": "It lies on site 1 of O's 2 kinds (4 Hf at a mean 2.20 Å in the crystal). +3 is never the stable charge. Its own record has further notes. In Te_O(+4), Te has left its site. In Te_O(+3), Te has left its site.", "r²SCAN": 0.08}, {"member": "Te_O in α-Al₂O₃", "note": "+3 is never the stable charge. Its own record has further notes. In Te_O(+4), Te has left its site."}]}]}